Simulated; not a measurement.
{"formula": "Sc2(SeO4)3", "space_group": "P2_1/c", "property": "relaxed structure and formation energy", "method": {"name": "r²SCAN", "program": "dft", "known_error": "On oxides and halides in our tests, it missed measured formation enthalpies by 0.07 eV per atom and volumes by 1% on average. Its competing phases and elements may have used any of our builds. Put on one zero, their energies agreed within 0.13 meV per atom in nine of ten, but about one magnetic run in fifty ended in another state."}, "notes": ["The hull is built from a list of measured and predicted phases of these elements, in the same method. Most of those were relaxed by a learned potential and then loosely by DFT, which in a few left the potential's cell as it was.", "In our tests the cohesive energies of 22 transition metals missed by 0.4 eV per atom on average, and a compound carries its elements' errors in proportion.", "A label such as Sc1 counts that element's sites, in the structure's order.", "The formation energy is relative to hcp Sc (ferromagnetic in r²SCAN, unlike the real metal; the moments lower that metal by about 40 meV per Sc atom), trigonal Se and O₂ molecules.", "Our list of phases has no other structure of this formula, so none was compared.", "The gap in r²SCAN is typically 20 to 30% too narrow, by our tests."], "values": {"formation_energy_eV_per_atom": -1.654, "energy_above_hull_meV_per_atom": 0, "cohesive_energy_eV_per_atom": 4.58, "band_gap_eV": 4.67, "gap_is_direct": true, "least_direct_gap_eV": 4.67, "density_g_per_cm3": 3.36, "volume_Å3_per_atom": 15.08, "magnetic_order": "none", "dimensions_of_bonding": 3, "is_polar": false, "nearest_neighbours_Å": {"Se–O": 1.63, "Sc–O": 2.06}, "neighbours": {"Sc1 and Sc2": "6 O at 2.06 to 2.14 Å [ScO₆ octahedron, angles 85 to 98°]", "Se1, Se2 and Se3": "4 O at 1.63 to 1.64 Å [SeO₄ tetrahedron]", "O1, O2, O3, O4, O5, O6, O7, O8, O9, O10, O11 and O12": "1 Se at 1.63 to 1.64 Å and 1 Sc at 2.06 to 2.14 Å (Se–O–Sc 135 to 161°)"}, "lowest_mixture_of_other_formulas": [{"formula": "Sc2(SeO3)2(SeO4)", "space_group": "P2_1/c", "share_of_atoms": 0.882, "formation_energy_eV_per_atom": -1.844, "structure_is_from": "the Materials Project"}, {"formula": "O2", "space_group": "C2/m", "share_of_atoms": 0.118, "formation_energy_eV_per_atom": -0.028, "structure_is_from": "the Materials Project"}], "energy_above_that_mixture_meV_per_atom": -24}, "measured": ["Measured at an unlisted temperature: a = 8.899 Å, b = 9.212 Å, c = 15.179 Å and β = 124.83° (Valkonen, Acta Crystallographica B 34, 1957, 1978; COD 2106609). The relaxed volume is 0.4% larger. In the measured cell, the relaxed fractional coordinates put every atom within 0.17 Å of its measured place.", "Measured: density 3.37 g/cm³ (monoclinic, X-ray density).", "Measured: volume 15.02 Å³/atom (diffraction)."], "structure": {"cell": {"a": 8.913, "b": 9.224, "c": 15.2, "beta": 124.86}, "sites": [["Sc", "4e", 0.1315, 0.0318, 0.3844], ["Sc", "4e", 0.3691, 0.0335, 0.1175], ["Se", "4e", 0.0416, 0.7472, 0.5068], ["Se", "4e", 0.2453, 0.1229, 0.849], ["Se", "4e", 0.4672, 0.6167, 0.8569], ["O", "4e", 0.0158, 0.625, 0.9246], ["O", "4e", 0.0351, 0.6875, 0.1049], ["O", "4e", 0.0584, 0.0262, 0.777], ["O", "4e", 0.1239, 0.1312, 0.0645], ["O", "4e", 0.2024, 0.2034, 0.3262], ["O", "4e", 0.2382, 0.6676, 0.5565], ["O", "4e", 0.3212, 0.0772, 0.5459], ["O", "4e", 0.3337, 0.6064, 0.8987], ["O", "4e", 0.3396, 0.0895, 0.9759], ["O", "4e", 0.388, 0.0817, 0.8182], ["O", "4e", 0.3953, 0.0002, 0.2601], ["O", "4e", 0.4635, 0.7194, 0.3149]], "relaxed_in": "r²SCAN", "before_relaxation": {"source": "a measured one from the Crystallography Open Database", "space_group": "P2_1/c", "cell": {"a": 8.899, "b": 9.212, "c": 15.179, "beta": 124.83}, "sites": [["Sc", "4e", 0.1132, 0.0327, 0.3841], ["Sc", "4e", 0.368, 0.034, 0.1166], ["Se", "4e", 0.042, 0.7475, 0.5056], ["Se", "4e", 0.2451, 0.1215, 0.8491], ["Se", "4e", 0.466, 0.6156, 0.8562], ["O", "4e", 0.0179, 0.6263, 0.9245], ["O", "4e", 0.0339, 0.6866, 0.1034], ["O", "4e", 0.0595, 0.0235, 0.7777], ["O", "4e", 0.1212, 0.132, 0.0643], ["O", "4e", 0.2032, 0.2058, 0.3271], ["O", "4e", 0.2369, 0.6666, 0.5559], ["O", "4e", 0.3253, 0.0736, 0.5448], ["O", "4e", 0.3288, 0.6085, 0.8948], ["O", "4e", 0.3386, 0.0893, 0.9752], ["O", "4e", 0.3879, 0.0801, 0.8186], ["O", "4e", 0.3949, 0, 0.2606], ["O", "4e", 0.4679, 0.7207, 0.3151]]}}, "notes_on_the_results": {"notes": ["DFT reaches this structure both by itself and after a learned potential has taken the relaxation's first steps. No distortion of lower symmetry was looked for, except any that an order of spins or orbitals brings, so the crystal may be unstable against one.", "Through its 6 O, each Sc shares corners with 6 Se. Through its 4 O, each Se shares corners with 4 Sc.", "The relaxed crystal is itself among the listed phases, one from the Materials Project, and the Materials Project or the COD lists a sample in its space group.", "No moments survive from a start with parallel spins.", "The band gap is direct, at Γ."]}, "run_times": {"relaxation_and_ground_state": ["The learned potential PET-MAD, first guess at the structure, which DFT may not use (68 atoms): 19 s on 4 vCPUs (AMD EPYC).", "r²SCAN single point, 3 runs (68 atoms): from 22 s to 24 s (both of those: 12 k-points, spin-polarised) on 16 vCPUs (AMD EPYC), summing to 68 s.", "r²SCAN relaxation, 2 runs (68 atoms): 21 s (8 k-points, 6 steps) and 22 s (12 k-points, 4 steps) on 16 vCPUs (AMD EPYC).", "r²SCAN single point with band energies, 2 runs (68 atoms, 12 k-points): 17 s (bands at 5 k-points) and 44 s (bands at 49 k-points) on 16 vCPUs (AMD EPYC).", "Together these used 47 vCPU-minutes."]}}